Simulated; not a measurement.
{"formula": "CdIn2O4", "space_group": "Fd-3m", "property": "formation and cohesive energy", "units": {"formation energy": "eV per atom", "cohesive energy": "eV per atom"}, "notes": ["The measured volume is a single paper's, mostly at room temperature, and other papers' can differ from it by 1 or 2%.", "These energies are for 0 K, without zero-point motion, and without spin–orbit coupling unless their method names it.", "The starting structure is a measured one from the Crystallography Open Database, with 14 atoms in the primitive cell.", "It is calculated as a normal spinel, with all the Cd on the tetrahedral sites. Real samples can be partly inverted.", "A method without structure_from relaxed the crystal itself. Its time sums all of its runs on this crystal, with any search of magnetic orders. A method with structure_from starts from that ground state, whose runs its time leaves out, and so does one with relaxed_again_from, which then relaxes the crystal by its own method. Runs on elements and free atoms, which many crystals share, are mostly left out too. Machines differ, so like runs' times can differ severalfold. K-points are counted before symmetry."], "calculated": {"the local density approximation": [{"method": "LDA", "program": "our DFT code", "notes": ["Its PAW files were made for PBE, and in tests two programs' LDA formation energies typically differed by 0.01 eV per atom, and by 0.02 in oxides."], "values": {"formation energy": -1.714}, "vCPU_hours": 0.047, "longest_run": "Our DFT code, LDA single point with band energies (14 atoms, 4×4×4 k-mesh, bands at 32 k-points): 10 s on 4 vCPUs (Intel Xeon)"}], "GGAs": [{"method": "BLYP", "program": "our DFT code", "values": {"formation energy": -1.456}, "vCPU_hours": 0.043, "longest_run": "Our DFT code, BLYP single point (14 atoms, 4×4×4 k-mesh, spin-polarised): 9 s on 4 vCPUs (Intel Xeon)"}, {"method": "PBE", "program": "VASP 6.6.1", "values": {"formation energy": -1.439}}, {"method": "PBE", "program": "our DFT code", "values": {"formation energy": -1.433}, "vCPU_hours": 0.061, "longest_run": "Our DFT code, PBE single point with band energies (14 atoms, 5×5×5 k-mesh, bands at 29 k-points): 11 s on 4 vCPUs (Intel Xeon)"}, {"method": "PBEsol", "program": "our DFT code", "values": {"formation energy": -1.504}, "vCPU_hours": 0.044, "longest_run": "Our DFT code, PBEsol single point (14 atoms, 6×6×6 k-mesh): 10 s on 4 vCPUs (Intel Xeon)"}, {"method": "PBEsol", "program": "VASP 6.6.1", "values": {"formation energy": -1.514}}, {"method": "revPBE", "program": "our DFT code", "values": {"formation energy": -1.307}, "vCPU_hours": 0.053, "longest_run": "Our DFT code, revPBE relaxation (14 atoms, 4×4×4 k-mesh, 5 steps): 12 s on 4 vCPUs (Intel Xeon)"}, {"method": "RPBE", "program": "our DFT code", "values": {"formation energy": -1.302}, "vCPU_hours": 0.056, "longest_run": "Our DFT code, RPBE single point with band energies (14 atoms, 5×5×5 k-mesh, bands at 30 k-points): 12 s on 4 vCPUs (Intel Xeon)"}], "GGAs with dispersion forces": [{"method": "BEEF-vdW", "program": "VASP 6.6.1", "values": {"formation energy": -1.464}}, {"method": "optB86b-vdW", "program": "VASP 6.6.1", "values": {"formation energy": -1.585}}, {"method": "optB88-vdW", "program": "VASP 6.6.1", "values": {"formation energy": -1.632}}, {"method": "PBE+D3", "program": "our DFT code", "values": {"formation energy": -1.492}, "vCPU_hours": 0.06, "longest_run": "Our DFT code, PBE+D3 relaxation (14 atoms, 4×4×4 k-mesh, 5 steps): 11 s on 4 vCPUs (Intel Xeon)"}, {"method": "rev-vdW-DF2", "program": "VASP 6.6.1", "values": {"formation energy": -1.57}}, {"method": "revPBE+D3", "program": "our DFT code", "values": {"formation energy": -1.425}, "vCPU_hours": 0.044, "longest_run": "Our DFT code, revPBE+D3 single point with band energies (14 atoms, 4×4×4 k-mesh, bands at 32 k-points): 11 s on 4 vCPUs (Intel Xeon)"}, {"method": "rVV10", "program": "VASP 6.6.1", "values": {"formation energy": -1.593}}, {"method": "vdW-DF-cx", "program": "VASP 6.6.1", "values": {"formation energy": -1.539}}, {"method": "vdW-DF2", "program": "VASP 6.6.1", "values": {"formation energy": -1.604}}, {"method": "vdW-DF3-opt2", "program": "VASP 6.6.1", "values": {"formation energy": -1.599}}], "meta-GGAs": [{"method": "LAK", "program": "VASP 6.6.1", "values": {"formation energy": -1.825}}, {"method": "MS2", "program": "VASP 6.6.1", "values": {"formation energy": -1.511}}, {"method": "revTPSS", "program": "VASP 6.6.1", "notes": ["In our tests this functional took one or more elements, which it isn't run on, to energies that seem too low by over 0.1 eV per atom. A compound could do the same."], "values": {"formation energy": -1.479}}, {"method": "r²SCAN", "program": "our DFT code", "values": {"formation energy": -1.698, "cohesive energy": 4.16}, "vCPU_hours": 0.038, "longest_run": "Our DFT code, r²SCAN relaxation (14 atoms, 4×4×4 k-mesh, 5 steps): 9 s on 4 vCPUs (Intel Xeon Platinum 8488C)"}, {"method": "r²SCAN", "program": "VASP 6.6.1", "values": {"formation energy": -1.701, "cohesive energy": 4.14}}, {"method": "r²SCAN", "program": "ABINIT 10.8.3", "notes": ["With this program's PAW files, the formation energies of some oxides, nitrides and fluorides lay 0.04 to 0.07 eV per atom from another program's in tests."], "values": {"formation energy": -1.691}}, {"method": "r²SCAN+D3", "program": "our DFT code", "values": {"formation energy": -1.727}, "vCPU_hours": 0.048, "longest_run": "Our DFT code, r²SCAN+D3 single point with band energies (14 atoms, 4×4×4 k-mesh, bands at 32 k-points): 12 s on 4 vCPUs (Intel Xeon)"}, {"method": "r²SCAN+D4", "program": "our DFT code", "values": {"formation energy": -1.74}, "vCPU_hours": 0.038, "longest_run": "Our DFT code, r²SCAN+D4 single point (14 atoms, 4×4×4 k-mesh, spin-polarised): 10 s on 4 vCPUs (Intel Xeon)"}, {"method": "r²SCAN+rVV10", "program": "our DFT code", "values": {"formation energy": -1.746, "cohesive energy": 4.32}, "vCPU_hours": 0.053, "longest_run": "Our DFT code, r²SCAN+rVV10 relaxation (14 atoms, 4×4×4 k-mesh, 4 steps): 13 s on 4 vCPUs (Intel Xeon)"}, {"method": "SCAN", "program": "VASP 6.6.1", "values": {"formation energy": -1.683}}], "hybrid functionals": [{"method": "B3LYP", "program": "our DFT code", "values": {"formation energy": -1.566}, "vCPU_hours": 0.3, "longest_run": "Our DFT code, B3LYP relaxation (14 atoms, 3×3×3 k-mesh, 5 steps): 29 s on 16 vCPUs (AMD EPYC)"}, {"method": "HSE06", "program": "our DFT code", "values": {"formation energy": -1.499}, "vCPU_hours": 0.25, "longest_run": "Our DFT code, HSE06 single point (14 atoms, 4×4×4 k-mesh): 24 s on 16 vCPUs (AMD EPYC)"}, {"method": "HSE06", "program": "VASP 6.6.1", "values": {"formation energy": -1.511}}, {"method": "HSE06+D3", "program": "our DFT code", "values": {"formation energy": -1.549}, "vCPU_hours": 0.27, "longest_run": "Our DFT code, HSE06 single point (14 atoms, 4×4×4 k-mesh): 23 s on 16 vCPUs (Intel Xeon)"}, {"method": "HSEsol", "program": "our DFT code", "values": {"formation energy": -1.563}, "vCPU_hours": 0.41, "longest_run": "Our DFT code, HSEsol relaxation (14 atoms, 3×3×3 k-mesh, 4 steps): 59 s on 16 vCPUs (AMD EPYC)"}, {"method": "PBE0", "program": "our DFT code", "values": {"formation energy": -1.52}, "vCPU_hours": 0.31, "longest_run": "Our DFT code, PBE0 relaxation (14 atoms, 3×3×3 k-mesh, 4 steps): 28 s on 16 vCPUs (AMD EPYC)"}, {"method": "r²SCAN0", "program": "our DFT code", "values": {"formation energy": -1.704}, "vCPU_hours": 0.27, "longest_run": "Our DFT code, r²SCAN0 single point (14 atoms, 4×4×4 k-mesh): 23 s on 16 vCPUs (Intel Xeon)"}, {"method": "r²SCANh", "program": "our DFT code", "values": {"formation energy": -1.699}, "vCPU_hours": 0.21, "longest_run": "Our DFT code, r²SCANh relaxation (14 atoms, 3×3×3 k-mesh, 4 steps): 18 s on 16 vCPUs (AMD EPYC)"}]}, "without_a_value": [{"methods": ["AM05 in VASP"], "why": "It ran, and gave no value of this that we count. Its report says: Elemental O couldn't be calculated in AM05, so there is no formation energy."}, {"methods": ["r²SCAN-L in VASP"], "why": "Our set-up doesn't run it."}, {"methods": ["OFR2 in VASP"], "why": "Our set-up doesn't run it."}], "notes_on_the_results": {"notes_on_several_methods": [{"methods": ["PBE+D3", "revPBE+D3", "rVV10", "r²SCAN+D3", "r²SCAN+D4", "HSE06+D3"], "note": "Its formation energy is from hcp Cd (space group P6_3/mmc), fcc In (space group Fm-3m, not its usual form) and O₂ molecules."}]}}